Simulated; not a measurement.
{"material": "amorphous Ge₄₉Se₅₁", "nominal_atomic_percent": {"Ge": 49.0, "Se": 51.0}, "how_its_cells_were_made": "A learned potential (a NEP) cooled 6 melts of about 100 atoms (starting temperature 1200 K) at 0.7 K/ps, under 0.3 GPa, and another, PET-MAD, annealed them. VASP, in r²SCAN+rVV10 without spin, then relaxed each glass's atoms and volume at 0 K. The melts were cooled under a load, which was chosen to bring six trial glasses near their measured densities. So fast a quench leaves more disorder than a real glass has, and the composition may really crystallise or unmix.", "cell": "Number 4 of 6. One cell's values scatter about the glass's.", "atoms_in_the_cell": {"Ge": 49, "Se": 51}, "structure": {"method": "A learned potential's quench, last relaxed in r²SCAN+rVV10 by our DFT code.", "cubic_cell_side_angstrom": 13.851, "positions_angstrom": {"Ge": [[11.75, 11.61, 0.75], [1.62, 7.56, 1.91], [4.54, 11.99, 4.79], [11.77, 4.28, 10.5], [2.8, 4.99, 4.85], [7.67, 11.18, 7.18], [11.5, 3.34, 7.16], [7.21, 10.89, 1.99], [6.35, 7.61, 10.93], [5.4, 3.43, 3.21], [6.62, 1.93, 8.55], [3.79, 0.31, 2.42], [3.35, 1.47, 11.87], [9.34, 7.28, 0.9], [12.42, 0.05, 5.74], [12.89, 4.71, 1.69], [8.12, 9.13, 5.62], [13.79, 4.41, 7.65], [11.22, 1.31, 0.89], [7.0, 9.95, 11.74], [12.5, 8.96, 3.64], [6.24, 3.75, 11.21], [10.1, 8.65, 4.14], [13.34, 0.99, 11.79], [7.26, 6.69, 7.57], [6.11, 12.29, 11.04], [13.14, 12.79, 9.03], [4.17, 9.01, 13.71], [5.45, 10.16, 7.91], [13.01, 10.46, 6.62], [1.83, 11.8, 12.28], [8.14, 4.46, 8.4], [8.07, 3.42, 0.56], [7.95, 5.54, 10.86], [6.55, 1.4, 0.08], [9.24, 5.22, 13.08], [5.47, 1.11, 6.03], [8.63, 4.92, 4.55], [0.15, 6.96, 7.58], [9.87, 11.85, 13.04], [10.2, 11.38, 9.77], [3.84, 5.39, 0.79], [3.04, 2.02, 9.25], [13.5, 13.22, 3.52], [12.6, 9.36, 1.24], [1.21, 0.79, 1.18], [1.21, 9.84, 10.2], [13.25, 7.3, 11.44], [0.32, 7.23, 4.0]], "Se": [[6.29, 1.26, 2.75], [10.6, 2.6, 9.25], [7.01, 6.87, 5.15], [11.14, 11.95, 6.58], [11.31, 6.52, 9.97], [4.76, 3.18, 13.08], [10.06, 5.28, 6.82], [0.13, 10.76, 4.39], [13.68, 4.95, 4.1], [7.31, 1.63, 10.97], [9.56, 9.98, 2.19], [4.34, 10.98, 9.83], [6.65, 9.1, 0.17], [11.3, 3.85, 12.76], [5.14, 3.95, 5.5], [5.28, 7.72, 8.58], [10.55, 13.32, 11.37], [1.34, 2.36, 13.02], [6.74, 4.99, 1.97], [1.25, 13.53, 10.47], [3.72, 13.26, 13.14], [1.2, 5.71, 0.44], [13.85, 0.75, 7.48], [0.96, 11.15, 7.99], [3.26, 0.19, 5.02], [3.13, 3.56, 2.52], [13.63, 12.96, 13.63], [13.21, 2.18, 2.2], [6.75, 12.7, 5.34], [10.82, 1.84, 5.45], [1.05, 9.52, 0.68], [7.92, 12.57, 9.2], [11.65, 7.52, 0.06], [12.08, 8.36, 7.19], [11.17, 13.01, 2.62], [1.7, 7.66, 5.89], [8.81, 8.5, 7.93], [9.45, 9.79, 11.81], [1.47, 7.43, 9.5], [10.24, 6.34, 3.22], [4.3, 7.07, 12.07], [4.91, 3.87, 9.2], [1.97, 3.57, 6.77], [0.22, 3.89, 10.01], [3.92, 10.09, 6.02], [4.06, 11.66, 2.51], [3.97, 7.74, 2.15], [9.77, 2.84, 2.15], [12.78, 9.73, 11.05], [7.97, 12.65, 0.35], [4.6, 0.3, 8.37]]}}, "density": {"method": "The volume that VASP's r²SCAN+rVV10 gave after the learned potential's quench.", "known_error": "It was about 4% under the measured density in 32 chalcogenide glasses and films.", "g_per_cm3": 4.74}, "thermal_conductivity": {"method": "Calculated by the harmonic theory of Allen and Feldman, in r²SCAN+rVV10 without spin, by our plane-wave PAW DFT code. That relaxed the cell's atoms again at its volume, to 0.003 eV/Å, and found its force constants by perturbation theory, at 300 eV and Γ. They were interpolated to 4×4×4 wavevectors, with the long-ranged forces of the Born charges. A mode's diffusivity sums its couplings to the others by the heat flux, and we gave that sum's delta function a Gaussian's standard deviation of 0.42 meV, which is four spacings of the lower half of the modes. The modes have Bose–Einstein statistics, and the structure is frozen at every temperature. Anharmonicity, the long free paths of sound waves, any electrons' heat and a film's interfaces are left out.", "known_error": "It usually reads low, and it failed its check on changes. For about 35 chalcogenide glasses and films at room temperature, it gave a median of about 0.75 of the measured value, and 0.6 to 1.15 for eight in ten. Most bulk selenides read about 0.7, as did Ge₂Sb₂Te₅, the best-measured film, while one laboratory's films and two Te-rich glasses mostly read high. It followed the changes among bulk Ge–Ga–Se glasses, but among like tellurides it did worse than assuming none. Other temperatures are unchecked, and many such glasses soften or crystallise below 600 K.", "at_300_k_w_per_m_k": 0.213, "along_x_y_and_z_at_300_k_w_per_m_k": [0.181, 0.223, 0.235], "by_temperature_w_per_m_k": {"100 K": 0.187, "150 K": 0.202, "200 K": 0.208, "250 K": 0.211, "300 K": 0.213, "400 K": 0.215, "500 K": 0.216, "600 K": 0.216}}, "dielectric_response": {"method": "Perturbation theory in r²SCAN+rVV10 by our DFT code, on one shifted k-point, with the ions' part from the harmonic modes at Γ. One soft mode can dominate that part in a cell.", "known_error": "These weren't checked against measurements, and defect levels in a quenched cell's gap can inflate them. In 99 chalcogenide cells the electronic constant was a median 6% above that of a method in VASP, and the static one 9%. In this cell, the program warned that the k-points may be too few for this response.", "electronic_dielectric_constant": 11.6, "static_dielectric_constant": 23.3, "mean_born_charges_e": {"Ge": 2.14, "Se": -2.06}}, "run_times": ["r²SCAN+rVV10 relaxation, perturbation theory with a field and Allen–Feldman sums in our DFT code (100 atoms): 1,040 s on 16 vCPUs (AMD EPYC)."]}